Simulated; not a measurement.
{"formula": "LiCoO2", "space_group": "R-3m", "property": "relaxed structure and ground state", "method": {"name": "LAK", "program": "VASP 6.6.1", "in_general": "The crystal is relaxed with density functional theory in VASP, a plane-wave PAW code, using LAK, a meta-GGA functional, with spin. DFT starts from a learned potential's guess (PET-MAD or PET-OMat) where that lies near the starting structure, and from the starting structure too where the guess goes far. A few collinear magnetic orders are tried wherever a moment survives, and the relaxation keeps the starting symmetry unless such an order lowers it. All this is at 0 K, for perfectly ordered crystals, without zero-point energy, spin–orbit coupling, a Hubbard U or long-range dispersion forces. VASP gives the energies, forces and stresses, and our own optimiser moves the atoms and the cell, with the stress corrected for the finite cutoff."}, "values": {"volume_Å3_per_atom": 8.22, "density_g_per_cm3": 4.94, "formation_energy_eV_per_atom": -1.822, "band_gap_eV": 2.31, "least_direct_gap_eV": 2.37, "magnetic_order": "none"}, "structure": {"cell": {"a": 2.842, "c": 14.102}, "sites": [["Li", "3a", 0, 0, 0], ["Co", "3b", 0, 0, 0.5], ["O", "6c", 0, 0, 0.24]], "relaxed_in": "LAK", "starting_structure": "a measured one from the Crystallography Open Database", "before_relaxation": {"space_group": "R-3m", "cell": {"a": 2.815, "c": 14.052}, "sites": [["Li", "3a", 0, 0, 0], ["Co", "3b", 0, 0, 0.5], ["O", "6c", 0, 0, 0.2397]]}}, "measured": ["Measured at 298 K: a = 2.815 Å and c = 14.052 Å (Lin et al., Crystal Growth & Design, 2012; COD 4505482). The relaxed volume is 2.3% larger. In the measured cell, the relaxed fractional coordinates put every atom within 0.01 Å of its measured place."], "notes_on_the_results": {"notes": ["Relaxed LiCoO₂: space group R-3m, 4 atoms in the primitive cell, 8.22 Å³ per atom, 4.94 g/cm³", "Neighbours: Li has 6 O at 2.10 Å [LiO₆ octahedron, angles 85 to 95°]. Co has 6 O at 1.94 Å [CoO₆ octahedron, angles 86 to 94°]. O has 3 Co at 1.94 Å and 3 Li at 2.10 Å. The shortest Li–Li distance is 2.84 Å, Co–Co 2.84 Å and Li–Co 2.87 Å.", "Formation energy: −1.822 eV per atom, from bcc Li (space group Im-3m), ferromagnetic fcc Co (space group Fm-3m; LAK puts this form 66 meV per atom lower than hcp Co) and O₂ molecules.", "Magnetism: no moments.", "This is the lowest state found from ten collinear starts. On the structure relaxed from parallel spins, rougher runs with fewer k-points give the states these energies in meV per Co, by the share of Co–Co pairs that are opposed: no moments, −567; 2/3 at 2.95 Å and 2/3 at 5.11 Å (3.0 μB on Co), −121; 2/3 at 2.95 Å and half at 5.11 Å (3.0 μB on Co), −120; 2/3 at 2.95 Å and 7/12 at 5.11 Å (3.0 μB on Co), −119; parallel (3.0 μB on Co), 0. With each relaxed and with the full k-points, this state lies 790 meV per Co below parallel spins. The list leaves out further states, from −113 up. In the list, the state at 0 is a metal.", "Band gap (LAK): 2.31 eV, indirect, from a point near k = (0.18, 0.01, 1.33) to a point near k = (0.27, 0, 1.14). At their nearest, the two edges' k-points lie 0.23 Å⁻¹ apart. The least direct gap is 2.37 eV, at a point near k = (0.24, 0, 1.16). Here k is in the reciprocal axes of the conventional cell."]}, "run_times": {"this_calculation": ["VASP, LAK single point, 12 runs: from 28 s (4 atoms, 392 k-points, light settings) to 13 min (16 atoms, 100 k-points, spin-polarised, light settings) on 4 vCPUs (AMD EPYC), summing to 34 min.", "VASP, LAK single point, 4 runs (16 atoms, spin-polarised, light settings): from 5.8 min (128 k-points) to 47 min (400 k-points) on 16 vCPUs, summing to 75 min.", "The learned potential PET-OMat, finite-difference Hessian to precondition DFT's relaxation, 3 runs (4 atoms): 8 to 12 s each on 4 vCPUs (AMD EPYC), summing to 28 s.", "VASP, LAK relaxation, 2 runs (4 atoms, spin-polarised, 5 steps): 5.8 min (784 k-points) and 13 min (2,916 k-points) on 16 vCPUs.", "VASP, LAK relaxation (4 atoms, 500 k-points, 5 steps): 3.2 min on 4 vCPUs (AMD EPYC).", "VASP, LAK single point with band energies (4 atoms, 256 k-points, bands at 207 k-points): 2.0 min on 4 vCPUs (AMD EPYC).", "Together these used 28 vCPU-hours."]}}